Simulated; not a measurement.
{"formula": "C5H6O7U", "space_group": "P2_1", "property": "Bader charges", "method": {"name": "r²SCAN+rVV10, with Bader's analysis of the density", "program": "our DFT code", "known_error": "In our tests on over 100 crystals, our DFT code's and VASP's mean charges of an element differed by 0.01 e in the median, and by about 0.3 e at most, in perchlorates, where our DFT code's match a calculation with all the electrons."}, "notes": ["Sites are numbered by element in the order of the structure's list, and are given only where an element's atoms differ by 0.05 e or more.", "A Bader charge is not an oxidation state: in a salt it's usually smaller, and in an alloy it also counts how the atoms share the space.", "Our own script averages the atoms' charges, and gives any maximum of the density on a bond between two like atoms of a non-metal or metalloid to those atoms.", "The values leave out spin–orbit coupling.", "The remaining notes are on the crystal's structure and ground state.", "Where empty 5f levels set the gap, that in r²SCAN+rVV10 can be far narrower than a hybrid functional's, and we haven't tested it against measurement.", "With spin–orbit coupling a gap in r²SCAN+rVV10 is usually too narrow, so it needn't be nearer the real one than the gap without."], "caution": "The crystal's structure or ground state is in some doubt; see the notes after the results.", "structure": {"cell": {"a": 8.222, "b": 9.583, "c": 10.515, "beta": 104.55}, "sites": [["U", "2a", 0.2144, 0.0038, 0.1254], ["U", "2a", 0.2382, 0.7545, 0.5891], ["H", "2a", 0.0706, 0.4316, 0.5112], ["H", "2a", 0.0867, 0.3303, 0.0049], ["H", "2a", 0.0126, 0.2632, 0.7307], ["H", "2a", 0.1268, 0.4181, 0.2311], ["H", "2a", 0.1628, 0.3982, 0.754], ["H", "2a", 0.2268, 0.2273, 0.8101], ["H", "2a", 0.3386, 0.5801, 0.9262], ["H", "2a", 0.3011, 0.5318, 0.28], ["H", "2a", 0.377, 0.2715, 0.5014], ["H", "2a", 0.4174, 0.4238, 1.0096], ["H", "2a", 0.4403, 0.2044, 0.6639], ["H", "2a", 0.4596, 0.5865, 0.0913], ["C", "2a", 0.1269, 0.1025, 0.5677], ["C", "2a", 0.1279, 0.6565, 0.0651], ["C", "2a", 0.1427, 0.2872, 0.7323], ["C", "2a", 0.1773, 0.2539, 0.5995], ["C", "2a", 0.2068, 0.5117, 0.0692], ["C", "2a", 0.2446, 0.4515, 0.2092], ["C", "2a", 0.3658, 0.5265, 0.0206], ["C", "2a", 0.3615, 0.2813, 0.6009], ["C", "2a", 0.3606, 0.3258, 0.2278], ["C", "2a", 0.4162, 0.4261, 0.6518], ["O", "2a", 0.0132, 0.1736, 0.016], ["O", "2a", 0.0222, 0.5864, 0.5018], ["O", "2a", 0.0652, 0.3285, 0.4958], ["O", "2a", 0.0837, 0.4301, 0.9791], ["O", "2a", 0.1627, 0.0352, 0.2766], ["O", "2a", 0.209, 0.7272, 0.7483], ["O", "2a", 0.2047, 0.7516, 0.1367], ["O", "2a", 0.2225, 0.0041, 0.6142], ["O", "2a", 0.269, 0.7784, 0.4299], ["O", "2a", 0.2611, 0.9803, 0.9714], ["O", "2a", 0.3308, 0.2291, 0.1439], ["O", "2a", 0.354, 0.5299, 0.5826], ["O", "2a", 0.4822, 0.9381, 0.237], ["O", "2a", 0.4824, 0.3233, 0.3281]], "relaxed_in": "r²SCAN+rVV10", "starting_structure": "a measured one from the Crystallography Open Database"}, "values": {"mean_charges_e": {"U": 3.11, "H": 0.16, "C": 0.78, "O": -1.15}, "charges_of_unlike_sites_e": {"H1": 0.66, "H2": 0.65, "H3": 0.05, "H4": 0.08, "H5": 0.05, "H6": 0.05, "H7": 0.07, "H8": 0.09, "H9": 0.1, "H10": 0.05, "H11": 0.07, "H12": 0.04, "C1": 1.73, "C2": 1.73, "C3": -0.04, "C4": 0.53, "C5": 0.52, "C6": -0.02, "C7": -0.03, "C8": 0.0, "C9": 1.72, "C10": 1.71, "O1": -1.25, "O2": -1.25, "O3": -1.2, "O4": -1.2, "O5": -0.9, "O6": -0.9, "O7": -1.26, "O8": -1.25, "O9": -0.9, "O10": -0.9, "O11": -1.26, "O12": -1.26, "O13": -1.25, "O14": -1.25}, "mean_basin_volumes_Å3": {"U": 14.8, "H": 5.8, "C": 6.6, "O": 16.2}}, "ground_state": {"method": "r²SCAN+rVV10", "program": "our DFT code", "energy_above_hull_meV_per_atom": 131, "magnetic_order": "none"}, "notes_on_the_results": {"notes": ["The basins leave out 2% of the cell, where the density is under 0.001 electrons per bohr³.", "The remaining notes are on the crystal's structure and ground state.", "The ground state's band edges weren't searched for again with spin–orbit coupling, so its gap with that may be too wide."]}, "run_times": {"this_property": ["Our DFT code, r²SCAN+rVV10 single point with Bader charges (76 atoms, 48 k-points): 83 s on 16 vCPUs (AMD EPYC)."]}}